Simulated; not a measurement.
{"formula": "MnTi5N6", "space_group": "C2/m", "property": "orbital make-up of the electronic states", "method": {"name": "r²SCAN, with Löwdin's projections of the states", "program": "our DFT code", "known_error": "In our tests on 61 crystals, our DFT code and VASP agreed within 0.05 eV on a centre and 1 point on a share nine times in ten, but another choice of orbitals often changes a share by 10 to 60% of itself, and typically moves a centre by 0.1 eV, or by 0.3 for an early metal's d and 0.7 for a metal's p."}, "notes": ["Our DFT code projects the states on free atoms' orbitals, made orthogonal by Löwdin's method, and our own script averages over energy, so counts and shares are approximate.", "A shell's centre is the mean energy of the middle 80% of its filled states, over all its element's atoms, and its marks are the means around their 10% and 90% points. Its count includes its share of the bonds, so a formally empty shell has one too.", "What a shell has below the lowest energy that is counted, as in the 2s bands of N, O and F, is left out, so its count can be short.", "Energies are from the Fermi level, and states are counted down to −12 eV. A shell may have gaps between its marks, so its centre is a mean and needn't be a level. Weight in a distant band can pull a mark far out, and the centre too.", "Densities of states are of both spins, and are converged to about 5%, except beside narrow peaks and in dips. Those at the Fermi level are averaged over about 0.1 eV, so beside a steep edge they take in its tail.", "The rest of the states lies in shells that aren't named, such as most elements' outer s, or in no orbital, as between the atoms. Most metals' empty p shells aren't projected on, so their neighbours' counts and shares take in part of that weight.", "The remaining notes are on the crystal's structure and ground state.", "r²SCAN can give a metal moments that are too large, or that the real one lacks, and can choose the wrong order."], "values": {"filled_shells": {"Mn 3d": {"electrons_per_atom": 5.3, "centre_eV": -3.09, "lower_mark_eV": -6.0, "upper_mark_eV": -0.6}, "Ti 3d": {"electrons_per_atom": 2.4, "centre_eV": -4.07, "lower_mark_eV": -6.8, "upper_mark_eV": -0.4}, "N 2p": {"electrons_per_atom": 4.2, "centre_eV": -5.29, "lower_mark_eV": -7.0, "upper_mark_eV": -3.0}}, "states_at_the_fermi_level_per_eV_per_atom": 0.39, "mean_states_per_eV_per_atom_in_ranges_from_the_fermi_level": {"−1.5 to 0 eV": 0.33, "−0.3 to 0 eV": 0.34, "0 to 0.3 eV": 0.36, "0 to 1.5 eV": 0.58}, "shares_at_the_fermi_level_percent": {"Ti 3d": 78, "N 2p": 15, "Mn 3d": 5, "the rest": 2}, "states_at_the_fermi_level_per_eV_per_atom_of_its_element": {"Mn 3d": 0.23, "Ti 3d": 0.73, "N 2p": 0.11}}, "structure": {"cell": {"a": 5.204, "b": 9.005, "c": 5.204, "beta": 109.53}, "sites": [["Mn", "2a", 0, 0, 0], ["Ti", "2d", 0, 0.5, 0.5], ["Ti", "4g", 0, 0.3344, 0], ["Ti", "4h", 0, 0.162, 0.5], ["N", "4i", 0.2547, 0, 0.7485], ["N", "8j", 0.2449, 0.3302, 0.7439]], "relaxed_in": "r²SCAN", "starting_structure": "a calculated one from the Alexandria database"}, "ground_state": {"method": "r²SCAN", "program": "our DFT code", "energy_above_hull_meV_per_atom": 23, "magnetic_order": "antiferromagnetic"}, "notes_on_the_results": {"notes": ["Within 1.5 eV of the Fermi level the density of states, per eV and atom and averaged over about 0.1 eV, is highest (0.97) at the upper end of that range. Within 1.5 eV of the Fermi level it is lowest (0.051) at the lower end of that range."]}, "run_times": {"this_property": ["Our DFT code, r²SCAN single point with density of states (48 atoms, 6×6×6 k-mesh, 10×10×10 k-mesh for the density of states, spin-polarised): 6.9 min on 16 vCPUs (AMD EPYC)."]}}